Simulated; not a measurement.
{"formula": "NdEr3S6", "space_group": "P2_1/m", "property": "lattice thermal conductivity", "of": {"temperature_K": 300}, "method": {"name": "the phonons' Boltzmann equation with three-phonon, four-phonon and isotope scattering, and wave-like tunnelling between branches, on forces from r²SCAN", "program": "Our DFT code, phono3py 4.13 and FourPhonon 1.3, with our own scripts for the force constants", "known_error": "In our test of r²SCAN near 300 K on 44 crystals that are bonded in three dimensions, it lay typically 13% above single crystals' measured values and 50% above polycrystals', and one in ten was off by a factor of 2."}, "notes": ["The crystal is taken as perfectly ordered, and any mixing of its elements on one kind of site, as in a solid solution, would usually lower the conductivity, and greatly if their masses differ widely.", "The conductivity is a mean over directions, for the perfect lattice as it is at 0 K, whether or not that survives to this temperature.", "The force constants were fitted to the forces in 70 randomly displaced supercells, with Born charges found by perturbation theory in our DFT code with r²SCAN.", "The strongest bonds set the cubic forces' share, which says little of a loosely held atom.", "The carriers' medians are weighted by the heat that each mode carries, and that of the free path needn't be the product of the other two. These medians follow whichever modes still carry the heat, so more scattering can raise them.", "Branches are counted from the lowest at each wavevector.", "The phonons' mesh has 325 wavevectors, and a listed mode's share of the heat is that of all its equivalent wavevectors together. The modes nearest Γ also stand for the longer waves that the mesh misses, so their shares, and those of the lowest frequencies, depend on the mesh.", "Tunnelling between branches is in the conductivity, and is left out of the shares of the heat and of the medians.", "An element's sites are numbered in the order in which the structure lists them.", "Wavevectors q are in the reciprocal axes of the conventional cell.", "Our tests of these vibrations against measurement had no crystal with a partly filled 4f shell in the core.", "The remaining notes are on the crystal's structure and ground state.", "Nd and Er are calculated as trivalent, with their 4f electrons held in the core, so those moments and levels are left out. Their PAW files are pslibrary's, regenerated with an added f projector that was set by agreement with VASP.", "The gap in r²SCAN is typically 20 to 30% too narrow, by our tests."], "values": {"conductivity_W_per_m_K": 3.5, "conductivity_by_axis_W_per_m_K": {"a": 2.5, "b": 4.5, "c": 3.5}, "principal_conductivities_W_per_m_K": [2.5, 3.6, 4.5], "isotopically_pure_conductivity_W_per_m_K": 3.6, "conductivity_in_100_nm_grains_W_per_m_K": 2.3, "conductivity_by_axis_within_one_100_nm_grain_W_per_m_K": {"a": 1.6, "b": 3.2, "c": 2.1}, "frequency_below_which_heat_is_carried_in_100_nm_grains_cm-1": {"50%": 58, "90%": 114}, "percent_of_heat_by_the_lowest_three_branches_in_100_nm_grains": 46, "lattice_thermal_diffusivity_mm2_per_s": 2.1, "isochoric_heat_capacity_MJ_per_m3_K": 1.66, "heat_carriers": {"median_free_path_nm": 39, "median_speed_km_per_s": 2.2, "median_lifetime_ps": 18, "percent_of_heat_capacity_that_carries_half_the_heat": 0.9}, "frequency_below_which_heat_is_carried_cm-1": {"50%": 43, "90%": 101}, "percent_of_heat_by_frequency_cm-1": {"0 to 20": 8, "20 to 40": 36, "40 to 60": 22, "60 to 80": 13, "80 to 100": 10, "100 to 120": 4, "120 to 140": 2, "over 140": 3}, "percent_of_heat_by_branch": {"1": 17, "2": 21, "3": 23, "4": 4, "5": 3, "6": 4, "7 to 60": 29}, "modes_that_carry_the_most_heat": [{"branch": 3, "at": "q = (0, 0, 1/5)", "equivalent_wavevectors": 2, "frequency_cm-1": 31, "speed_km_per_s": 4.8, "lifetime_ps": 69, "percent_of_heat": 4.7}, {"branch": 3, "at": "q = (0, 1/13, 0)", "equivalent_wavevectors": 2, "frequency_cm-1": 31, "speed_km_per_s": 4.6, "lifetime_ps": 51, "percent_of_heat": 3.5}, {"branch": 3, "at": "q = (1/5, 0, 0)", "equivalent_wavevectors": 2, "frequency_cm-1": 30, "speed_km_per_s": 4.5, "lifetime_ps": 44, "percent_of_heat": 2.7}, {"branch": 3, "at": "q = (0, 1/13, 1/5)", "equivalent_wavevectors": 4, "frequency_cm-1": 42, "speed_km_per_s": 4.3, "lifetime_ps": 27, "percent_of_heat": 2.6}, {"branch": 2, "at": "q = (0, 1/13, 1/5)", "equivalent_wavevectors": 4, "frequency_cm-1": 24, "speed_km_per_s": 2.6, "lifetime_ps": 56, "percent_of_heat": 2.0}, {"branch": 3, "at": "q = (1/5, 1/13, 0)", "equivalent_wavevectors": 4, "frequency_cm-1": 39, "speed_km_per_s": 4.1, "lifetime_ps": 23, "percent_of_heat": 2.0}, {"branch": 1, "at": "q = (0, 0, 1/5)", "equivalent_wavevectors": 2, "frequency_cm-1": 16, "speed_km_per_s": 2.5, "lifetime_ps": 100, "percent_of_heat": 1.9}, {"branch": 3, "at": "q = (1/5, 1/13, −1/5)", "equivalent_wavevectors": 4, "frequency_cm-1": 44, "speed_km_per_s": 4.2, "lifetime_ps": 21, "percent_of_heat": 1.9}], "heat_capacity_weighted_anharmonic_linewidth_percent_of_frequency": 1.7, "cubic_forces_at_classical_thermal_displacements_percent_of_harmonic": 17, "four_phonon_percent_of_heat_carrying_phonons_scattering": 4, "tunnelling_percent_of_conductivity": 6}, "structure": {"cell": {"a": 10.992, "b": 3.952, "c": 11.262, "beta": 108.85}, "sites": [["Nd", "2e", 0.0492, 0.25, 0.1952], ["Er", "2e", 0.1614, 0.25, 0.5868], ["Er", "2e", 0.4412, 0.25, 0.3328], ["Er", "2e", 0.6801, 0.25, 0.0019], ["S", "2e", 0.1186, 0.25, 0.9635], ["S", "2e", 0.3944, 0.25, 0.5584], ["S", "2e", 0.4777, 0.25, 0.1117], ["S", "2e", 0.7343, 0.25, 0.7719], ["S", "2e", 0.8027, 0.25, 0.2513], ["S", "2e", 0.9182, 0.25, 0.5932]], "relaxed_in": "r²SCAN", "starting_structure": "a calculated one from the Materials Project"}, "ground_state": {"method": "r²SCAN", "program": "our DFT code", "energy_above_hull_meV_per_atom": 0, "magnetic_order_without_4f_moments": "none"}, "notes_on_the_results": {"notes": ["The direction of the lowest principal value lies 2° from a.", "The conductivity would be 4% higher without four-phonon scattering, and 1% lower in the relaxation-time approximation.", "Our own correction for the longest sound waves, which phono3py's mesh samples poorly, gives 14% of the conductivity.", "The grains' walls are taken to scatter every phonon. The conductivity in grains includes 0.20 W/(m K) of tunnelling, which was calculated again with the walls' scattering added to the modes' widths. The values by axis within one grain include tunnelling.", "Tunnelling isn't calculated again for the mean values without four-phonon scattering and with one isotope of each element, but is held at 0.20 W/(m K).", "By the fitted force constants, the lowest optical mode at Γ is 43 cm⁻¹, moving the atoms mostly along b, with 79% of its kinetic energy on Er (44% on Er1 and 22% on Er3) and 18% on S; and the lowest mode of the waves that double the cell, at q = (1/2, 0, 0), is 28 cm⁻¹, moving the atoms mostly along b, with 57% of its kinetic energy on Er (51% on Er1), 22% on Nd and 21% on S. Under 40 cm⁻¹ the fit can be off by tens of cm⁻¹, and can hide a weak instability. A mode can be low because its atoms are heavy, so these shares needn't show which atom is held most loosely.", "The 4f levels of Er and Nd, which scatter phonons and hold heat in a real crystal, are left out.", "A separate calculation of its harmonic spectrum, by frozen waves, found no imaginary mode at its own wavevectors."]}, "run_times": {"this_property": ["Drawing of randomly displaced supercells: 2 s on 4 vCPUs (AMD EPYC).", "Our DFT code, r²SCAN single point, 74 runs: from 9 s (60 atoms, 5 k-points) to 68 s (100 atoms, 12 k-points) on 16 vCPUs, summing to 32 min.", "Our DFT code, r²SCAN DFPT permittivity and Born charges with their ground state (20 atoms, 48 k-points, 336-point k-mesh for the field's response in a reduced basis): 9.8 min on 16 vCPUs (AMD EPYC).", "phono3py and FourPhonon, phonon Boltzmann transport with three-phonon scattering and randomly sampled four-phonon processes, after a fit of force constants to given forces (20 atoms, 325 three-phonon q-points): 9.4 min on 16 vCPUs (AMD EPYC).", "Together these used 14 vCPU-hours."]}}